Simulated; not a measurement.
{"material": "amorphous SiO₂/largely crystalline HfO₂ with an oxide layer of 50% Ca and 50% Mg, at 10.9×10¹⁴ cations/cm²", "family": "thinner and thicker dipole layers between amorphous silica and largely crystalline hafnia", "design": {"dopant": "Ca", "codopant": "Mg", "share": 50, "cations": 12}, "added_cations_1e14_per_cm2": {"Ca": 5.44, "Mg": 5.44}, "method": "Learned potentials made this structure. NEP89 quenched the two films, and PET-MAD relaxed them, and then, with every mass set to 25 u, melted the middle of the stack at 5000 K, held it at 3200 K for 4.5 ps, cooled it to 1400 K in 9 ps and then to 100 K, and relaxed it. r²SCAN at 500 eV (PAW, Γ point, dipole correction) then relaxed it for up to 12 steps, towards 0.12 eV/Å. Atoms tagged 0 stayed where the potentials put them, and those tagged 2 moved as one body. The undoped stacks' and crystalline oxides' values were calculated beforehand in the DFT code, with the same PAW files. A threshold shift is the vacuum step of a blank, which is the same stack with a layer of HfO₂, less this stack's. The blank's layer has as many cations as this one. What HSE06 adds to the blank is taken from a blank with eight. No cell was tested for whether bonds still join the silica to the hafnia.", "check_against_measurements": "At this dose the method failed its check. With La, Al and Y, mean shifts from the blank were 0.37 V off, where predicting no shift gives 0.29, though the three came out in the measured order. From the stack with no layer, which wasn't the check's zero, they were 0.20 V off. The measured values were interpolated or scaled from other doses, and the other elements and quantities are unchecked at this one. No measured shift was compared for Ca. Measured with Mg alone, in other stacks: −0.2 V (Ritzenthaler et al., ICICDT 2015) and −0.5 V (Sato et al., VLSI Symposium 2008), both at unknown doses.", "limits": "There is no silicon channel, gate metal or fixed charge, and the layer was put at the interface by hand. The potentials have no explicit long-range electrostatics. PET-MAD's energies favour large dipoles more than r²SCAN's do, so it probably exaggerates differences between layers. The slab's free faces can set its gap. The melt's height is fixed by an assumed volume for each oxide, which the added thickness mostly repeats.", "note": "This is one small glass. Its step scatters from glass to glass by 0.6 to 1.2 V, depending on the layer, so only the mean of many is a prediction. A state's shares are as the DFT code divides it among the atoms, and another division would give other shares.", "zero_of_the_shifts": "The blank only adds HfO₂ to HfO₂, which should shift nothing, yet its vacuum step lies 0.41 ± 0.05 V from that of the stack with no layer, for an unknown cause. So the zero of these shifts is unsure by about that much, and those from the blank were mostly more negative than the measured ones.", "threshold_shift_of_all_cells_V": {"mean": -1.0, "standard_error": 0.08, "cells": 127, "mean_from_the_stack_with_no_layer": -0.579}, "r2SCAN": {"vacuum_step_hafnia_less_silica_eV": -0.36, "slab_gap_eV": 4.206, "highest_filled_state_shares": {"O": 0.95, "Si": 0.02, "Hf": 0.0, "Mg": 0.01, "Ca": 0.01}, "lowest_empty_state_shares": {"O": 0.65, "Si": 0.23, "Hf": 0.01, "Mg": 0.07, "Ca": 0.04}, "threshold_shift_V": -1.444, "largest_force_left_eV_per_angstrom": 0.087, "dopants": {"Ca": {"effective_coordination_number": 4.83, "oxygen_bond_angstrom": 2.334, "share_of_its_oxygens_on_Si": 0.82, "share_of_its_oxygens_on_Hf": 0.25}, "Mg": {"effective_coordination_number": 4.0, "oxygen_bond_angstrom": 2.026, "share_of_its_oxygens_on_Si": 0.82, "share_of_its_oxygens_on_Hf": 0.27}}, "Si_O_Si_bridges": 35, "oxygens_on_one_Si": 25, "O_O_bonds": 0}, "structure_from_the_learned_potentials": {"cell_angstrom": [10.5, 10.5, 29.0], "elements": "O O Si O O O O Si O O O Si O O O Si O Si Si O O O O O O O Si O Si Si O O O Si O O Si O Si O Si O O O O Si O O Si O Si O O O O Si O O Si O O Si Si O O Si Si O Si Si O O O O Hf O O O O O O O O O Hf Hf O Hf Hf O O Hf O Hf O O O Hf O Hf Hf O O O O O O Hf Hf O O O Hf Hf O O Hf O Hf O O Hf O O O Hf O O O O Hf Hf O Hf O O O Hf O O O O Hf Hf Mg Ca Mg Ca O Mg Ca O O Mg O Mg Ca O O O Mg O Ca Ca O O O O", "tags": "100010011000011001001011001001101010111110011001111100111000010011110011221211122212221211122112112121212221221112121211222212211112221121112121111111111111111111111111", "positions_angstrom": [[6.324, 8.887, 9.748], [10.329, 9.98, 5.377], [3.38, 1.358, 6.08], [6.757, 5.049, 8.273], [0.919, 9.253, 9.703], [6.169, 8.656, 5.576], [4.841, 9.188, 7.759], [1.458, 7.284, 15.278], [7.016, 8.068, 13.288], [3.032, 5.545, 5.151], [8.821, 7.913, 5.452], [7.364, 7.682, 6.12], [7.902, 3.769, 6.304], [8.302, 7.166, 10.164], [2.497, 2.252, 9.889], [0.332, 0.782, 6.195], [10.494, 8.426, 7.485], [3.973, 2.187, 9.132], [10.331, 9.633, 8.574], [9.469, 2.91, 8.301], [10.351, 6.229, 11.609], [4.723, 3.605, 8.901], [5.929, 4.925, 10.818], [3.64, 8.622, 9.97], [10.488, 4.592, 6.596], [1.016, 7.548, 5.186], [8.562, 3.106, 9.631], [3.54, 8.05, 5.814], [9.413, 3.357, 6.74], [5.77, 7.83, 14.346], [1.852, 1.43, 12.215], [0.295, 0.471, 7.798], [8.95, 4.19, 10.643], [10.304, 8.426, 5.855], [4.563, 7.094, 13.647], [1.853, 0.997, 5.759], [0.886, 5.298, 10.734], [9.514, 8.526, 12.693], [2.283, 2.834, 11.439], [1.465, 0.406, 14.837], [10.18, 7.066, 13.04], [9.912, 2.078, 5.873], [6.963, 6.157, 5.816], [4.836, 1.25, 10.152], [0.753, 5.006, 9.085], [3.625, 4.202, 5.918], [1.872, 6.428, 7.317], [0.001, 7.804, 15.782], [7.822, 8.287, 9.231], [4.878, 6.595, 8.935], [5.486, 5.07, 9.301], [1.048, 3.862, 11.477], [3.558, 1.579, 7.687], [3.666, 2.724, 5.228], [9.145, 6.144, 13.871], [4.924, 8.253, 9.112], [3.643, 3.508, 11.892], [4.324, 0.111, 5.613], [2.386, 6.914, 5.833], [5.187, 4.408, 6.285], [7.48, 7.823, 7.719], [8.127, 9.308, 13.129], [4.714, 9.126, 6.157], [2.556, 3.998, 7.141], [2.252, 6.142, 10.813], [2.3, 1.381, 13.865], [5.753, 3.496, 14.82], [3.009, 2.52, 16.773], [6.7, 4.818, 6.662], [1.29, 4.928, 7.553], [8.283, 10.142, 14.507], [8.769, 9.657, 9.095], [6.413, 5.676, 23.784], [1.163, 8.43, 22.024], [3.447, 3.058, 18.572], [1.155, 5.703, 21.832], [1.457, 4.079, 18.164], [9.86, 9.779, 20.265], [2.847, 1.47, 19.625], [4.667, 8.432, 22.012], [4.666, 0.457, 21.827], [6.414, 0.426, 23.78], [6.434, 6.95, 15.597], [2.911, 5.678, 23.778], [9.916, 9.55, 22.321], [8.161, 1.713, 23.417], [3.066, 4.402, 20.157], [8.162, 6.962, 23.414], [1.111, 0.184, 19.666], [2.07, 2.967, 14.153], [4.456, 4.454, 14.919], [4.663, 1.715, 23.41], [4.662, 3.181, 22.021], [4.558, 0.244, 19.624], [8.347, 1.765, 17.236], [9.913, 8.115, 23.849], [6.328, 9.752, 20.109], [8.13, 8.855, 19.776], [6.411, 8.118, 23.836], [4.892, 5.945, 19.578], [4.663, 6.967, 23.405], [1.056, 9.361, 18.137], [6.411, 2.867, 23.845], [5.298, 1.9, 18.7], [1.159, 3.178, 22.021], [9.91, 5.673, 23.784], [8.169, 8.427, 22.024], [1.756, 3.771, 15.932], [9.908, 4.297, 22.314], [9.91, 2.865, 23.842], [9.414, 7.247, 19.714], [10.018, 4.545, 19.992], [8.139, 5.592, 19.577], [2.91, 4.298, 22.314], [4.515, 7.037, 17.773], [2.916, 8.117, 23.835], [2.853, 8.208, 18.271], [9.916, 0.425, 23.793], [9.844, 3.175, 18.075], [1.252, 6.768, 18.111], [2.91, 2.866, 23.841], [2.916, 9.55, 22.31], [8.168, 0.451, 21.836], [4.664, 5.702, 21.828], [7.976, 3.91, 18.466], [1.161, 1.714, 23.413], [2.917, 0.426, 23.778], [4.889, 4.491, 18.045], [4.235, 9.749, 17.906], [8.425, 9.057, 17.838], [6.688, 2.758, 17.426], [6.413, 4.298, 22.315], [8.159, 3.174, 22.021], [1.16, 6.964, 23.413], [6.726, 7.134, 19.411], [0.132, 1.58, 18.761], [8.16, 5.701, 21.832], [1.403, 5.521, 19.664], [6.878, 4.27, 15.812], [2.896, 9.512, 20.13], [1.158, 0.455, 21.832], [8.839, 6.094, 17.444], [6.42, 9.55, 22.31], [10.0, 7.702, 17.702], [5.041, 5.68, 16.372], [9.845, 0.451, 15.922], [8.144, 5.853, 15.578], [6.13, 0.674, 14.029], [6.218, 3.032, 13.341], [3.39, 9.864, 15.276], [6.132, 8.607, 17.208], [5.716, 2.114, 15.732], [1.906, 5.723, 15.463], [2.028, 7.597, 9.586], [6.385, 4.704, 20.273], [5.51, 3.145, 11.55], [3.219, 5.492, 13.133], [5.328, 9.239, 15.084], [7.407, 10.333, 12.086], [3.784, 0.729, 13.838], [6.699, 0.345, 10.376], [3.041, 6.89, 19.849], [7.861, 5.82, 11.785], [2.608, 10.42, 10.713], [7.415, 2.085, 9.899], [10.411, 3.137, 16.17], [1.221, 7.293, 13.616], [2.585, 8.217, 15.983]]}, "structure_after_r2SCAN": {"cell_angstrom": [10.5, 10.5, 29.0], "elements": "O O Si O O O O Si O O O Si O O O Si O Si Si O O O O O O O Si O Si Si O O O Si O O Si O Si O Si O O O O Si O O Si O Si O O O O Si O O Si O O Si Si O O Si Si O Si Si O O O O Hf O O O O O O O O O Hf Hf O Hf Hf O O Hf O Hf O O O Hf O Hf Hf O O O O O O Hf Hf O O O Hf Hf O O Hf O Hf O O Hf O O O Hf O O O O Hf Hf O Hf O O O Hf O O O O Hf Hf Mg Ca Mg Ca O Mg Ca O O Mg O Mg Ca O O O Mg O Ca Ca O O O O", "tags": "100010011000011001001011001001101010111110011001111100111000010011110011221211122212221211122112112121212221221112121211222212211112221121112121111111111111111111111111", "positions_angstrom": [[6.33, 8.849, 9.743], [10.329, 9.98, 5.377], [3.38, 1.358, 6.08], [6.757, 5.049, 8.273], [0.91, 9.283, 9.713], [6.169, 8.656, 5.576], [4.841, 9.188, 7.759], [1.959, 7.366, 14.843], [7.5, 8.093, 12.973], [3.032, 5.545, 5.151], [8.821, 7.913, 5.452], [7.364, 7.682, 6.12], [7.902, 3.769, 6.304], [8.414, 7.201, 10.145], [2.555, 2.246, 9.903], [0.332, 0.782, 6.195], [10.494, 8.426, 7.485], [4.004, 2.185, 9.115], [10.331, 9.633, 8.574], [9.469, 2.91, 8.301], [10.891, 6.478, 11.176], [4.723, 3.605, 8.901], [5.91, 5.009, 10.789], [3.649, 8.572, 10.017], [10.488, 4.592, 6.596], [1.016, 7.548, 5.186], [8.605, 3.204, 9.644], [3.54, 8.05, 5.814], [9.413, 3.357, 6.74], [6.277, 7.84, 14.043], [2.09, 1.287, 12.183], [0.295, 0.471, 7.798], [9.035, 4.268, 10.659], [10.304, 8.426, 5.855], [5.143, 7.058, 13.28], [1.853, 0.997, 5.759], [1.249, 5.17, 10.626], [9.944, 8.659, 12.369], [2.478, 2.759, 11.52], [1.763, 0.425, 14.836], [10.588, 7.189, 12.672], [9.912, 2.078, 5.873], [6.963, 6.157, 5.816], [4.93, 1.18, 9.996], [0.826, 4.837, 9.08], [3.625, 4.202, 5.918], [1.872, 6.428, 7.317], [0.49, 7.8, 15.403], [7.832, 8.283, 9.221], [4.894, 6.61, 8.835], [5.452, 5.104, 9.269], [1.259, 3.844, 11.548], [3.558, 1.579, 7.687], [3.666, 2.724, 5.228], [9.602, 6.199, 13.465], [4.909, 8.238, 9.105], [3.933, 3.327, 11.774], [4.324, 0.111, 5.613], [2.386, 6.914, 5.833], [5.187, 4.408, 6.285], [7.48, 7.823, 7.719], [8.539, 9.385, 12.824], [4.714, 9.126, 6.157], [2.556, 3.998, 7.141], [2.706, 5.845, 10.576], [2.611, 1.299, 13.814], [6.204, 3.483, 14.489], [3.445, 2.583, 16.359], [6.7, 4.818, 6.662], [1.29, 4.928, 7.553], [8.662, 10.17, 14.223], [8.743, 9.689, 9.047], [6.925, 5.687, 23.363], [1.675, 8.441, 21.602], [3.94, 3.057, 18.147], [1.666, 5.713, 21.411], [1.97, 4.069, 17.806], [10.371, 9.832, 19.848], [3.35, 1.472, 19.214], [5.179, 8.443, 21.591], [5.177, 0.468, 21.406], [6.925, 0.437, 23.358], [6.967, 6.936, 15.256], [3.422, 5.688, 23.357], [10.427, 9.561, 21.9], [8.673, 1.724, 22.995], [3.595, 4.41, 19.747], [8.674, 6.973, 22.993], [1.62, 0.206, 19.232], [2.378, 2.924, 13.903], [4.925, 4.46, 14.575], [5.175, 1.726, 22.989], [5.173, 3.192, 21.6], [5.053, 0.252, 19.198], [8.839, 1.79, 16.887], [10.424, 8.126, 23.427], [6.823, 9.765, 19.655], [8.655, 8.905, 19.37], [6.922, 8.128, 23.414], [5.387, 5.934, 19.189], [5.174, 6.978, 22.984], [1.539, 9.316, 17.765], [6.922, 2.878, 23.424], [5.792, 1.904, 18.313], [1.67, 3.189, 21.6], [10.422, 5.684, 23.363], [8.681, 8.438, 21.602], [2.172, 3.911, 15.594], [10.42, 4.308, 21.893], [10.421, 2.876, 23.42], [9.936, 7.29, 19.336], [10.519, 4.544, 19.585], [8.641, 5.632, 19.175], [3.421, 4.309, 21.893], [5.013, 7.048, 17.403], [3.428, 8.127, 23.414], [3.333, 8.186, 17.895], [10.428, 0.435, 23.372], [10.327, 3.198, 17.706], [1.77, 6.727, 17.696], [3.422, 2.877, 23.42], [3.428, 9.56, 21.889], [8.68, 0.462, 21.415], [5.176, 5.713, 21.407], [8.47, 3.949, 18.08], [1.673, 1.724, 22.992], [3.429, 0.436, 23.356], [5.394, 4.492, 17.644], [4.676, 9.792, 17.418], [8.984, 9.105, 17.431], [7.186, 2.788, 17.074], [6.925, 4.309, 21.894], [8.671, 3.184, 21.6], [1.672, 6.975, 22.991], [7.233, 7.164, 18.996], [0.698, 1.526, 18.165], [8.672, 5.712, 21.411], [1.919, 5.514, 19.275], [7.364, 4.26, 15.428], [3.414, 9.509, 19.694], [1.67, 0.466, 21.411], [9.306, 6.141, 17.096], [6.931, 9.561, 21.889], [10.53, 7.691, 17.331], [5.536, 5.694, 15.991], [10.2, 0.232, 15.795], [8.699, 5.785, 15.237], [6.509, 0.675, 13.74], [6.633, 3.006, 13.012], [3.99, 9.968, 15.342], [6.671, 8.557, 16.889], [6.165, 2.122, 15.423], [2.422, 5.8, 14.961], [1.948, 7.601, 10.012], [6.889, 4.722, 19.859], [5.802, 3.062, 11.266], [3.839, 5.455, 12.724], [5.83, 9.218, 14.801], [7.752, 10.386, 11.809], [4.118, 0.717, 13.791], [6.84, 0.353, 10.176], [3.527, 6.891, 19.471], [7.874, 5.897, 11.762], [2.676, 10.472, 10.496], [7.381, 2.255, 9.924], [10.753, 3.594, 15.842], [1.652, 7.452, 13.2], [3.081, 8.241, 15.616]]}, "run_times": ["melt and quench of 2 cells with the learned potential PET-MAD, 64 runs (168 atoms): 3,122 to 6,261 s each on 4 vCPUs (AMD EPYC, Intel Xeon).", "r²SCAN relaxation, 127 runs (168 atoms): 114 to 1,164 s each on 16 vCPUs (AMD EPYC, Intel Xeon).", "HSE06 single point, 4 runs (168 atoms): 612 to 856 s each on 16 vCPUs (AMD EPYC, Intel Xeon)."]}